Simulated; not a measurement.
{"material": "amorphous Si₁₈Sb₅Te₅₁.₆Se₂₅.₄", "family": "chalcogenide glasses", "design": {"Ge": 0, "As": 0, "Sb": 5, "Si": 18, "Ga": 0, "chalcogens": {"Te": 67, "Se": 33}}, "nominal_atomic_percent": {"Si": 18, "Sb": 5, "Te": 51.59, "Se": 25.41}, "method": "One small cell of this glass, which a learned potential quenched from the melt. r²SCAN-D3 in the DFT code relaxed the atoms without spin, in a cell whose volume the potential had set, and HSE06 was run on the result. A gap lies between a cell's highest filled and lowest empty levels at Γ. The gap without tail states leaves about four orbitals per hundred atoms out of each band. The formation energy is from the elements' crystals, with no correction. The quench is many orders of magnitude faster than any real melt's, and the glass has no hydrogen or pores, so a deposited film may be denser or lighter. This composition may crystallise or unmix when it is really melted. In tests r²SCAN-D3 lowered the potential's resting cells by 20 to 75 meV/atom, so the potential's structures are approximate. No glass with Sb and without Ge was compared with measurements. In such selenides this potential has given Sb four Se at 2.72 Å, where measured Ge–Ga–Sb–Se glasses have three at 2.58 Å, so this network may be its artefact.", "check_against_measurements": "None of these values has been checked against measurements.", "atoms_in_the_cell": {"Sb": 4, "Se": 20, "Si": 14, "Te": 41}, "shows_crystalline_order": false, "formation_energy_ev_per_atom": -0.072, "r2scan_gap_ev": 0.461, "r2scan_gap_without_tail_states_ev": 1.205, "hse06_gap_ev": 0.712, "hse06_gap_without_tail_states_ev": 1.606, "relaxation": {"converged": true, "steps": 20, "energy_change_ev": -3.039, "largest_force_left_ev_per_angstrom": 0.058}, "structure_from_the_learned_potential": {"cubic_cell_side_angstrom": 14.093, "positions_angstrom": {"Sb": [[11.545, 2.313, 9.255], [2.554, 0.503, 4.861], [1.674, 13.921, 0.219], [9.801, 9.685, 8.664]], "Se": [[14.007, 1.757, 0.376], [3.256, 1.465, 1.579], [13.816, 12.113, 12.308], [4.631, 7.252, 7.054], [10.229, 11.582, 10.417], [2.136, 4.91, 0.542], [9.889, 1.541, 4.336], [4.009, 8.731, 10.554], [9.73, 8.245, 2.623], [0.549, 3.359, 3.594], [0.721, 7.323, 12.22], [9.797, 0.156, 7.825], [4.15, 7.503, 2.496], [1.263, 6.034, 5.812], [9.842, 4.534, 8.702], [12.905, 0.021, 9.917], [13.264, 8.708, 4.01], [1.663, 9.028, 7.632], [2.359, 5.599, 9.33], [12.838, 6.726, 1.163]], "Si": [[0.783, 10.088, 1.0], [2.705, 7.83, 5.944], [0.378, 6.174, 10.268], [1.984, 9.131, 11.601], [11.743, 7.252, 3.091], [1.48, 2.92, 1.543], [11.182, 0.756, 6.043], [2.147, 6.425, 2.288], [10.81, 6.063, 10.013], [3.135, 7.667, 8.749], [4.351, 1.573, 10.502], [2.157, 4.924, 4.053], [11.345, 12.861, 8.898], [0.385, 8.025, 2.174]], "Te": [[9.748, 9.362, 5.032], [8.096, 2.826, 5.695], [4.179, 12.286, 7.427], [12.714, 7.205, 8.773], [13.679, 3.809, 10.932], [4.124, 13.468, 11.718], [0.685, 10.829, 10.253], [6.641, 10.154, 12.141], [4.469, 3.949, 4.322], [4.529, 3.425, 12.214], [1.532, 12.818, 6.798], [12.428, 11.253, 7.239], [7.152, 10.534, 1.947], [3.123, 9.371, 3.988], [6.232, 5.097, 1.654], [2.936, 10.103, 13.742], [12.884, 2.446, 6.8], [6.15, 5.2, 10.887], [6.537, 12.567, 10.653], [8.726, 10.961, 13.757], [6.667, 7.187, 13.868], [9.403, 7.248, 13.769], [8.701, 2.988, 13.068], [7.083, 9.808, 5.325], [7.969, 0.379, 13.517], [12.733, 10.348, 13.764], [5.196, 12.428, 1.499], [6.469, 1.458, 9.146], [3.227, 2.586, 6.678], [0.936, 12.219, 2.4], [7.197, 10.65, 8.004], [5.133, 13.445, 5.111], [9.03, 7.736, 10.688], [11.39, 5.294, 4.653], [6.11, 4.105, 8.339], [2.176, 1.808, 9.245], [11.59, 5.146, 12.24], [8.72, 3.887, 1.571], [6.862, 0.516, 1.958], [12.292, 12.865, 4.977], [8.66, 5.426, 4.961]]}}, "structure_relaxed_by_dft": {"cubic_cell_side_angstrom": 14.093, "positions_angstrom": {"Sb": [[11.717, 2.376, 9.456], [2.867, 0.359, 4.856], [1.396, 13.703, 13.971], [9.74, 9.609, 8.298]], "Se": [[13.64, 1.474, 0.254], [3.012, 1.509, 0.864], [13.282, 11.867, 12.402], [4.505, 7.022, 7.089], [10.425, 11.357, 10.168], [1.637, 4.83, 0.342], [10.06, 1.302, 4.335], [3.853, 8.815, 10.404], [9.857, 8.791, 2.758], [0.449, 2.998, 3.439], [0.702, 7.287, 12.213], [10.099, 0.084, 7.805], [4.041, 7.171, 2.311], [1.084, 5.735, 5.708], [9.799, 4.249, 8.99], [13.224, 13.899, 9.848], [13.454, 8.912, 4.279], [1.5, 8.812, 7.45], [2.174, 5.532, 9.298], [12.628, 6.732, 1.727]], "Si": [[0.718, 9.914, 1.045], [2.549, 7.463, 5.92], [0.219, 6.093, 10.314], [1.879, 9.148, 11.57], [11.667, 7.65, 3.588], [1.154, 2.747, 1.273], [11.441, 0.864, 6.108], [1.948, 6.165, 2.205], [10.566, 6.09, 9.996], [2.98, 7.588, 8.712], [4.551, 1.267, 10.45], [2.012, 4.616, 3.93], [11.644, 12.748, 8.834], [0.41, 7.981, 2.421]], "Te": [[9.376, 10.196, 4.832], [8.381, 2.848, 5.51], [4.299, 12.435, 7.739], [12.573, 7.2, 8.851], [13.531, 3.863, 11.221], [4.445, 13.06, 11.509], [0.656, 11.033, 10.39], [7.848, 10.308, 12.448], [4.333, 3.79, 4.225], [4.86, 3.133, 12.347], [1.718, 12.638, 6.644], [12.382, 11.167, 6.994], [7.044, 11.505, 2.493], [3.09, 8.936, 3.902], [6.612, 4.936, 1.439], [2.829, 9.978, 13.731], [12.927, 2.707, 6.942], [6.221, 5.1, 11.004], [7.032, 12.344, 10.731], [8.783, 11.862, 0.431], [6.864, 7.296, 13.933], [9.54, 7.67, 13.772], [9.194, 3.204, 12.707], [7.04, 8.919, 5.58], [7.222, 1.232, 13.192], [12.616, 9.934, 13.887], [5.077, 13.328, 1.774], [6.722, 1.462, 9.174], [3.33, 2.494, 6.676], [1.076, 12.123, 2.261], [7.033, 10.519, 7.86], [5.291, 13.054, 5.189], [8.555, 7.596, 9.876], [11.084, 6.26, 5.589], [5.811, 3.946, 8.463], [2.361, 1.655, 9.436], [11.194, 5.68, 12.456], [9.183, 4.037, 1.309], [6.786, 1.397, 1.821], [12.782, 13.058, 5.033], [8.742, 5.322, 4.406]]}}, "run_times": ["a learned potential's quench at 0.5 K/ps in LAMMPS, 4 melts to a run, 4 runs (399 to 401 atoms): 5,230 to 6,349 s each on 4 vCPUs (AMD EPYC).", "a learned potential's quench of 6 small cells in LAMMPS (79 atoms): 232 s on 4 vCPUs (AMD EPYC).", "r²SCAN-D3 relaxation, 6 runs (79 to 82 atoms): 244 to 588 s each on 16 vCPUs (AMD EPYC).", "r²SCAN-D3 single point, 6 runs (79 to 82 atoms): 10 to 18 s each on 16 vCPUs (AMD EPYC).", "HSE06 single point, 6 runs (79 to 82 atoms): 28 to 52 s each on 16 vCPUs (AMD EPYC)."]}